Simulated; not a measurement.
{"formula": "Co3Ni4Ir2", "space_group": "C2/m", "property": "plasma frequency and Fermi velocity", "method": {"name": "r²SCAN", "program": "The DFT code and BoltzTraP2 26.3.1", "known_error": "In our tests on 28 metals, its plasma frequencies missed the measured ones by 13% in the median and were mostly too high, most of all in the magnets Fe and FeSn, at 1.7 and 2.6 times the measured."}, "notes": ["BoltzTraP2 interpolated the bands from 4147 irreducible k-points. The sums over the Fermi surface are at 300 K, without spin–orbit coupling. The plasma frequency is Drude's, unscreened. All electrons are taken to have one mean free path λ, which isn't calculated. Correlations that make electrons heavier are left out.", "These are the figures of the magnetic order that is given, and can change much with that order.", "The remaining notes are on the crystal's structure and ground state.", "r²SCAN puts the magnetic metals Cr, Fe and Co too low in energy beside many of their compounds, so one that has been made can seem unstable, most of all where that element is among its competing phases.", "The magnetic orders were compared without spin–orbit coupling, which is strong on Ir, and can change which is lowest.", "r²SCAN can give a metal moments that are too large, or that the real one lacks, and can choose the wrong order."], "structure": {"cell": {"a": 8.104, "b": 3.622, "c": 7.612, "beta": 110.31}, "sites": [["Co", "2a", 0, 0, 0], ["Co", "4i", 0.34, 0, 0.4471], ["Ni", "4i", -0.0004, 0, 0.6664], ["Ni", "4i", 0.3328, 0, 0.1112], ["Ir", "4i", 0.3299, 0, 0.7721]], "relaxed_in": "r²SCAN", "starting_structure": "a calculated one from the Alexandria database"}, "values": {"plasma_frequency_eV": 4.47, "rms_fermi_velocity_1e5_m_per_s": 3.39, "resistivity_times_mean_free_path_1e-16_ohm_m2": 10.8, "lowest_plasma_frequency_eV": 4.31, "highest_plasma_frequency_eV": 4.65, "resistivity_times_mean_free_path_along_best_axis_1e-16_ohm_m2": 10.1, "resistivity_times_mean_free_path_along_worst_axis_1e-16_ohm_m2": 12.1, "spin_polarisation_of_current_percent": 44}, "ground_state": {"method": "r²SCAN", "program": "dft", "energy_above_hull_meV_per_atom": 28, "magnetic_order": "ferromagnetic"}, "notes_on_the_results": {"notes": ["The plasma frequency is 4.65 eV at 12° from [10−1], 4.45 at 16° from [101] and 4.31 along b, with a root mean square of 4.47.", "The resistivity times λ is 10.1 × 10⁻¹⁶ Ω m² at 10° from a, 10.4 along b and 12.1 at 10° from the normal to the ab plane, with a harmonic mean of 10.8.", "The mean plasma frequency is 3.80 eV for the majority spin and 2.37 eV for the minority spin, which add in squares. In these sums the two spins have 0.14 and 0.63 states per eV and atom, with root-mean-square velocities of 6.68 and 1.99 × 10⁵ m/s. With one relaxation time, the current's spin polarisation is 44%, in favour of the majority spin."]}, "run_times": {"this_property": ["r²SCAN single point with band energies, 20 runs (9 atoms, 864 k-points, spin-polarised): from 35 s (bands at 415 k-points) to 65 s (bands at 414 k-points) on 16 vCPUs, summing to 17 min.", "BoltzTraP2, band interpolation and Boltzmann transport, 3 runs (9 atoms, 17 bands): from 32 s (1,498 irreducible k-points) to 50 s (516 irreducible k-points) on 4 vCPUs (AMD EPYC), summing to 2.2 min.", "BoltzTraP2, band interpolation and Boltzmann transport (9 atoms, 18 bands, 4,147 irreducible k-points): 64 s on 32 vCPUs (Intel Xeon).", "Together these used 5.3 vCPU-hours."]}}